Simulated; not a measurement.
{"material": "amorphous La₀.₈Al₀.₂O₁.₅ on InGaAs₂", "family": "amorphous insulators on silicon, germanium and other cubic channels", "design": {"channel": "InGaAs2", "host": "La", "guest": "Al", "share": 0.2, "nitrogen": 0}, "what": "one periodic stack of amorphous La₀.₈Al₀.₂O₁.₅ and InGaAs₂(001), with two interfaces", "formula": "Al11Ga24In24La43As40O93", "method": "A stack is periodic, with two abrupt interfaces on InGaAs₂(001), and has no native oxide, interlayer, hydrogen or fixed charge. Both of the channel's faces end in Ga and In. The insulator has just enough extra anions to take the electrons of the faces' cut bonds. The channel is an unstrained, ordered cell of eight atoms, and not a random alloy. The insulator was melted and quenched between the faces by the learned potential PET-MAD, with every mass set to 25 u, under restraints that keep the channel whole, its back bonds free of anions, the anions apart and the film unpolarised. Then r²SCAN relaxed it for up to about eight steps at one k-point, with the channel's inner planes held, and lined up the two sides by the potentials at their atoms. The insulator's edges are medians over 6 cells of the glass alone, which PET-MAD quenched and r²SCAN relaxed. They are from PBE0 with 1/ε∞ of exact exchange, in one snapshot of PET-MAD's zero-point and 300 K vibrations. The channel's edges are HSE06's at r²SCAN's lattice, with the valence edge raised as spin–orbit coupling raises r²SCAN's. The code is our DFT code, but for the channel's lattice and spin–orbit shift and the glass's ε∞, which are VASP's.", "check_against_measurements": {"summary": "This method failed its check, against internal photoemission from one group on 12 channels and photoemission from seven groups on silicon. Between channels, a change in the insulator's conduction edge over the channel's valence edge was 0.68 eV off (root mean square), where 0.5 was allowed and predicting no change gives 0.70. A change of insulator was 0.69 eV off for electrons, against 0.64, and 0.87 for holes, against 0.92. Without silica, both were about twice as far off as predicting no change. Against internal photoemission, the conduction edges of insulators other than silica lay 0.5 eV too low on silicon, on average, and 0.5 eV too high on germanium. Barriers for holes were 0.7 eV too high on average, and Al₂O₃'s and HfO₂'s on silicon 0.9 to 2.3 eV too high. Nine of the alloy channels weren't compared, SiGe among them. The channel's gap, which the barrier for electrons subtracts, is unchecked, as are the density, the permittivity and the bonds.", "properties": {}}, "caveats": ["The potential feels no long-range field, and it sets where the ions near the interface end up, and so the interface's dipole. Melting eight pairs again in r²SCAN moved their mean barriers by up to 0.7 eV, and the standard errors leave that out.", "A stack has a gap if r²SCAN gives it over 0.3 eV at its one k-point. The others are averaged in, and the mean is unsound if they are the majority.", "By our own rule, a cell is partly crystallised if its cations' strongest Bragg peak is over half a perfect crystal's. Glassy ones have 0.15 to 0.4 of it, and some lie between.", "The hybrid's gaps of these glasses can miss those of real films by about 2 eV either way. Silica's is 9.9 eV against a measured 8.9 (Afanas'ev and Stesmans, 2000)."], "this_stack": {"electron_barrier_ev": 3.315, "hole_barrier_ev": 1.652, "r2scan_gap_at_one_k_point_ev": 1.635}, "mean_of_all_stacks": {"electron_barrier_ev": 2.986, "hole_barrier_ev": 1.981, "percent_with_a_gap": 100.0}, "partly_crystallised": false, "strongest_bragg_peak_of_the_cations": 0.203, "mean_atom_of_the_channel_faces": {"bonds_to_insulator_anions": 1.938, "bonds_to_insulator_cations": 0.062, "bonds_along_the_face": 0.0, "share_with_under_four_bonds": 0.062}, "largest_force_left_ev_angstrom": 0.062, "quench_ps": 13.8, "structure_from_learned_potential": {"lattice_angstrom": [[11.782, 0.0, 0.0], [0.0, 11.782, 0.0], [0.0, 0.0, 34.493]], "sites_fractional": [["Ga", 0.994, 0.9933, 0.4291], ["In", 0.2746, 0.27, 0.4237], ["Ga", 0.9727, 0.4644, 0.41], ["In", 0.2709, 0.7741, 0.4276], ["Ga", 0.4895, 0.99, 0.4291], ["In", 0.764, 0.265, 0.422], ["Ga", 0.499, 0.4906, 0.4228], ["In", 0.7777, 0.7706, 0.4354], ["As", 0.1247, 0.3679, 0.3798], ["As", 0.3914, 0.1238, 0.3844], ["As", 0.1148, 0.874, 0.3858], ["As", 0.3939, 0.6347, 0.3858], ["As", 0.6158, 0.3718, 0.3805], ["As", 0.8877, 0.1217, 0.3848], ["As", 0.6203, 0.8688, 0.3895], ["As", 0.8875, 0.6352, 0.386], ["Ga", 0.9976, 0.244, 0.3399], ["In", 0.2486, 0.0001, 0.3424], ["Ga", 0.0057, 0.7536, 0.3408], ["In", 0.2591, 0.5108, 0.3413], ["Ga", 0.5004, 0.2479, 0.3397], ["In", 0.7475, 0.9979, 0.3429], ["Ga", 0.5061, 0.7523, 0.3419], ["In", 0.7512, 0.5042, 0.341], ["As", 0.1151, 0.125, 0.2989], ["As", 0.385, 0.375, 0.2989], ["As", 0.1151, 0.625, 0.2989], ["As", 0.385, 0.875, 0.2989], ["As", 0.6151, 0.125, 0.2989], ["As", 0.885, 0.375, 0.2989], ["As", 0.6151, 0.625, 0.2989], ["As", 0.885, 0.875, 0.2989], ["Ga", 0.0, 0.0, 0.2562], ["In", 0.25, 0.25, 0.2562], ["Ga", 0.0, 0.5, 0.2562], ["In", 0.25, 0.75, 0.2562], ["Ga", 0.5, 0.0, 0.2562], ["In", 0.75, 0.25, 0.2562], ["Ga", 0.5, 0.5, 0.2562], ["In", 0.75, 0.75, 0.2562], ["As", 0.1151, 0.375, 0.2135], ["As", 0.385, 0.125, 0.2135], ["As", 0.1151, 0.875, 0.2135], ["As", 0.385, 0.625, 0.2135], ["As", 0.6151, 0.375, 0.2135], ["As", 0.885, 0.125, 0.2135], ["As", 0.6151, 0.875, 0.2135], ["As", 0.885, 0.625, 0.2135], ["Ga", 0.0, 0.25, 0.1708], ["In", 0.25, 0.0, 0.1708], ["Ga", 0.0, 0.75, 0.1708], ["In", 0.25, 0.5, 0.1708], ["Ga", 0.5, 0.25, 0.1708], ["In", 0.75, 0.0, 0.1708], ["Ga", 0.5, 0.75, 0.1708], ["In", 0.75, 0.5, 0.1708], ["As", 0.1151, 0.125, 0.1281], ["As", 0.385, 0.375, 0.1281], ["As", 0.1151, 0.625, 0.1281], ["As", 0.385, 0.875, 0.1281], ["As", 0.6151, 0.125, 0.1281], ["As", 0.885, 0.375, 0.1281], ["As", 0.6151, 0.625, 0.1281], ["As", 0.885, 0.875, 0.1281], ["Ga", 0.9981, 0.0008, 0.085], ["In", 0.2514, 0.2477, 0.0852], ["Ga", 0.002, 0.4994, 0.086], ["In", 0.2484, 0.7503, 0.0866], ["Ga", 0.5044, 0.9968, 0.0869], ["In", 0.7489, 0.2507, 0.084], ["Ga", 0.5012, 0.4978, 0.086], ["In", 0.7528, 0.7501, 0.0846], ["As", 0.1123, 0.3709, 0.0417], ["As", 0.3934, 0.122, 0.0441], ["As", 0.1214, 0.8783, 0.0415], ["As", 0.3819, 0.6209, 0.0448], ["As", 0.6159, 0.3828, 0.0398], ["As", 0.8772, 0.1167, 0.0398], ["As", 0.6162, 0.8757, 0.0419], ["As", 0.8984, 0.6316, 0.0423], ["Ga", 0.9703, 0.2688, 0.0009], ["In", 0.2921, 0.9682, 0.0026], ["Ga", 0.0352, 0.7335, 0.9981], ["In", 0.2353, 0.5138, 0.0021], ["Ga", 0.5204, 0.2307, 0.0013], ["In", 0.7165, 0.0171, 0.9941], ["Ga", 0.4853, 0.7569, 0.004], ["In", 0.774, 0.4974, 0.0022], ["La", 0.3907, 0.1672, 0.7073], ["La", 0.2364, 0.246, 0.9492], ["O", 0.6754, 0.8936, 0.631], ["La", 0.1418, 0.9551, 0.7858], ["O", 0.8887, 0.3848, 0.4436], ["O", 0.3664, 0.9086, 0.4507], ["O", 0.037, 0.2094, 0.9572], ["O", 0.9864, 0.7619, 0.7891], ["La", 0.2206, 0.0761, 0.5069], ["O", 0.1659, 0.128, 0.5688], ["La", 0.3474, 0.9721, 0.606], ["La", 0.5238, 0.1868, 0.9046], ["La", 0.8951, 0.3277, 0.5131], ["O", 0.8596, 0.3566, 0.9801], ["O", 0.628, 0.6099, 0.6775], ["O", 0.6401, 0.363, 0.7657], ["O", 0.4926, 0.5954, 0.8864], ["O", 0.4071, 0.1291, 0.7701], ["O", 0.9663, 0.9882, 0.757], ["O", 0.8688, 0.0979, 0.5398], ["La", 0.2698, 0.4787, 0.7043], ["La", 0.5673, 0.6784, 0.7376], ["La", 0.8147, 0.8727, 0.7787], ["La", 0.7432, 0.9723, 0.8789], ["O", 0.1064, 0.3088, 0.6108], ["O", 0.1941, 0.845, 0.6055], ["O", 0.7119, 0.7041, 0.7817], ["O", 0.0164, 0.1218, 0.6621], ["La", 0.0223, 0.6276, 0.742], ["La", 0.9988, 0.0066, 0.9564], ["O", 0.264, 0.1423, 0.6414], ["La", 0.3154, 0.8414, 0.7074], ["Al", 0.474, 0.3682, 0.5918], ["O", 0.4273, 0.9757, 0.6694], ["O", 0.1881, 0.014, 0.7074], ["O", 0.8772, 0.313, 0.5795], ["La", 0.227, 0.9527, 0.8906], ["La", 0.4943, 0.7963, 0.9098], ["La", 0.9868, 0.9382, 0.6924], ["La", 0.3293, 0.7048, 0.8208], ["O", 0.282, 0.4626, 0.9455], ["O", 0.3026, 0.4823, 0.5167], ["O", 0.4275, 0.37, 0.7222], ["O", 0.4342, 0.6864, 0.5056], ["O", 0.7271, 0.4467, 0.5261], ["O", 0.473, 0.8171, 0.5889], ["O", 0.691, 0.0144, 0.8077], ["La", 0.5031, 0.4924, 0.94], ["La", 0.8536, 0.9144, 0.5223], ["La", 0.1711, 0.4725, 0.5744], ["La", 0.0125, 0.6512, 0.5001], ["La", 0.8033, 0.3717, 0.9129], ["La", 0.0581, 0.2834, 0.7606], ["O", 0.2338, 0.5389, 0.6405], ["O", 0.0284, 0.4827, 0.8036], ["O", 0.2731, 0.2552, 0.484], ["O", 0.0264, 0.818, 0.5377], ["Al", 0.1573, 0.1362, 0.6786], ["O", 0.8024, 0.71, 0.4919], ["O", 0.8122, 0.5254, 0.8604], ["Al", 0.6294, 0.3858, 0.4924], ["La", 0.6247, 0.3656, 0.6961], ["O", 0.5927, 0.5073, 0.4653], ["O", 0.9928, 0.3856, 0.8789], ["O", 0.6597, 0.88, 0.5432], ["O", 0.0752, 0.0618, 0.4664], ["O", 0.136, 0.8366, 0.842], ["O", 0.7857, 0.1821, 0.8725], ["O", 0.0232, 0.4746, 0.5187], ["O", 0.2157, 0.5874, 0.7658], ["O", 0.5309, 0.8721, 0.7369], ["La", 0.9777, 0.4245, 0.655], ["O", 0.9849, 0.8004, 0.9533], ["La", 0.4586, 0.8826, 0.5149], ["O", 0.1179, 0.7718, 0.7029], ["O", 0.5144, 0.2491, 0.8365], ["O", 0.3072, 0.1804, 0.8941], ["O", 0.0408, 0.0307, 0.8933], ["O", 0.944, 0.8337, 0.6372], ["La", 0.6382, 0.6305, 0.8399], ["O", 0.9376, 0.6119, 0.6802], ["O", 0.6848, 0.7695, 0.89], ["O", 0.6155, 0.143, 0.9714], ["Al", 0.2971, 0.6287, 0.5086], ["O", 0.2654, 0.8979, 0.5326], ["O", 0.4976, 0.7925, 0.8352], ["O", 0.885, 0.9047, 0.4537], ["O", 0.7116, 0.2647, 0.4799], ["O", 0.6135, 0.3611, 0.9099], ["O", 0.2983, 0.76, 0.8935], ["O", 0.0667, 0.4431, 0.7173], ["O", 0.8998, 0.2461, 0.7996], ["La", 0.8461, 0.7018, 0.9144], ["O", 0.3341, 0.3197, 0.5844], ["O", 0.2101, 0.0378, 0.9553], ["La", 0.71, 0.2166, 0.8075], ["La", 0.9738, 0.1506, 0.5952], ["La", 0.6193, 0.6267, 0.5263], ["Al", 0.2294, 0.2276, 0.6015], ["La", 0.1899, 0.606, 0.9072], ["O", 0.1213, 0.1467, 0.8088], ["O", 0.4853, 0.5833, 0.7918], ["O", 0.3933, 0.6596, 0.6944], ["O", 0.4326, 0.0574, 0.5507], ["O", 0.5428, 0.6742, 0.9642], ["O", 0.5023, 0.3211, 0.5077], ["O", 0.3806, 0.4061, 0.4425], ["O", 0.3992, 0.858, 0.9747], ["La", 0.7198, 0.4203, 0.5965], ["La", 0.4871, 0.9582, 0.8004], ["O", 0.5543, 0.0317, 0.4751], ["O", 0.5519, 0.9931, 0.8899], ["O", 0.5912, 0.276, 0.5825], ["O", 0.6718, 0.6823, 0.5928], ["O", 0.7589, 0.547, 0.9449], ["La", 0.3093, 0.1948, 0.8263], ["La", 0.9861, 0.1935, 0.8582], ["O", 0.0076, 0.5476, 0.6043], ["O", 0.7881, 0.3834, 0.6574], ["O", 0.2401, 0.5378, 0.8463], ["O", 0.8029, 0.9716, 0.9444], ["O", 0.1314, 0.6315, 0.9755], ["O", 0.0107, 0.6387, 0.8682], ["Al", 0.1677, 0.8124, 0.5564], ["Al", 0.9578, 0.5033, 0.8492], ["La", 0.7894, 0.7252, 0.6547], ["O", 0.5192, 0.5031, 0.5715], ["O", 0.1961, 0.2518, 0.7075], ["Al", 0.0049, 0.768, 0.8397], ["O", 0.2013, 0.6743, 0.4711], ["Al", 0.6224, 0.828, 0.59], ["O", 0.2356, 0.3588, 0.7886], ["La", 0.4773, 0.6144, 0.6325], ["La", 0.5937, 0.145, 0.5313], ["La", 0.0909, 0.6998, 0.6379], ["O", 0.8815, 0.8378, 0.8551], ["Al", 0.3674, 0.3698, 0.4932], ["O", 0.5882, 0.1727, 0.6963], ["Al", 0.1798, 0.4902, 0.8033], ["La", 0.4632, 0.3931, 0.7884], ["O", 0.4301, 0.2819, 0.9614], ["O", 0.3098, 0.0016, 0.8338], ["La", 0.6216, 0.9781, 0.688], ["O", 0.2004, 0.666, 0.5478], ["O", 0.3108, 0.8482, 0.7723], ["O", 0.7926, 0.8622, 0.7083], ["O", 0.5059, 0.4156, 0.6403]]}, "structure_after_r2scan": {"lattice_angstrom": [[11.782, 0.0, 0.0], [0.0, 11.782, 0.0], [0.0, 0.0, 34.493]], "sites_fractional": [["Ga", 0.9828, 0.9931, 0.4296], ["In", 0.2714, 0.2688, 0.4225], ["Ga", 0.9718, 0.4666, 0.4088], ["In", 0.2699, 0.7739, 0.4269], ["Ga", 0.4875, 0.9892, 0.4297], ["In", 0.7621, 0.266, 0.4218], ["Ga", 0.4933, 0.4895, 0.4225], ["In", 0.773, 0.7663, 0.4349], ["As", 0.1218, 0.3662, 0.3788], ["As", 0.3922, 0.1242, 0.3841], ["As", 0.1104, 0.8752, 0.3865], ["As", 0.3928, 0.6354, 0.385], ["As", 0.6126, 0.3714, 0.3803], ["As", 0.8835, 0.1223, 0.384], ["As", 0.6171, 0.8661, 0.3895], ["As", 0.8857, 0.6364, 0.3844], ["Ga", 0.9955, 0.2425, 0.3396], ["In", 0.2479, 0.9993, 0.3433], ["Ga", 0.0057, 0.7541, 0.3407], ["In", 0.2577, 0.5095, 0.3418], ["Ga", 0.4997, 0.2475, 0.3394], ["In", 0.7448, 0.9953, 0.3432], ["Ga", 0.5058, 0.7524, 0.3415], ["In", 0.7495, 0.5026, 0.3413], ["As", 0.1151, 0.125, 0.2989], ["As", 0.385, 0.375, 0.2989], ["As", 0.1151, 0.625, 0.2989], ["As", 0.385, 0.875, 0.2989], ["As", 0.6151, 0.125, 0.2989], ["As", 0.885, 0.375, 0.2989], ["As", 0.6151, 0.625, 0.2989], ["As", 0.885, 0.875, 0.2989], ["Ga", 0.0, 0.0, 0.2562], ["In", 0.25, 0.25, 0.2562], ["Ga", 0.0, 0.5, 0.2562], ["In", 0.25, 0.75, 0.2562], ["Ga", 0.5, 0.0, 0.2562], ["In", 0.75, 0.25, 0.2562], ["Ga", 0.5, 0.5, 0.2562], ["In", 0.75, 0.75, 0.2562], ["As", 0.1151, 0.375, 0.2135], ["As", 0.385, 0.125, 0.2135], ["As", 0.1151, 0.875, 0.2135], ["As", 0.385, 0.625, 0.2135], ["As", 0.6151, 0.375, 0.2135], ["As", 0.885, 0.125, 0.2135], ["As", 0.6151, 0.875, 0.2135], ["As", 0.885, 0.625, 0.2135], ["Ga", 0.0, 0.25, 0.1708], ["In", 0.25, 0.0, 0.1708], ["Ga", 0.0, 0.75, 0.1708], ["In", 0.25, 0.5, 0.1708], ["Ga", 0.5, 0.25, 0.1708], ["In", 0.75, 0.0, 0.1708], ["Ga", 0.5, 0.75, 0.1708], ["In", 0.75, 0.5, 0.1708], ["As", 0.1151, 0.125, 0.1281], ["As", 0.385, 0.375, 0.1281], ["As", 0.1151, 0.625, 0.1281], ["As", 0.385, 0.875, 0.1281], ["As", 0.6151, 0.125, 0.1281], ["As", 0.885, 0.375, 0.1281], ["As", 0.6151, 0.625, 0.1281], ["As", 0.885, 0.875, 0.1281], ["Ga", 0.9961, 0.0028, 0.0848], ["In", 0.248, 0.2508, 0.0849], ["Ga", 0.9992, 0.5018, 0.086], ["In", 0.2455, 0.7531, 0.0862], ["Ga", 0.502, 0.999, 0.0864], ["In", 0.7453, 0.2539, 0.0839], ["Ga", 0.4979, 0.5004, 0.086], ["In", 0.7492, 0.7537, 0.0844], ["As", 0.1076, 0.3744, 0.0424], ["As", 0.3874, 0.1225, 0.0451], ["As", 0.1161, 0.8807, 0.0424], ["As", 0.3779, 0.6223, 0.0454], ["As", 0.6087, 0.3834, 0.041], ["As", 0.8727, 0.1184, 0.0412], ["As", 0.6135, 0.8797, 0.0418], ["As", 0.8928, 0.6322, 0.0435], ["Ga", 0.9624, 0.2728, 0.0025], ["In", 0.2824, 0.9744, 0.0019], ["Ga", 0.0245, 0.7379, 0.9993], ["In", 0.2276, 0.5197, 0.0022], ["Ga", 0.5083, 0.2348, 0.0015], ["In", 0.7099, 0.0263, 0.994], ["Ga", 0.4793, 0.7605, 0.0048], ["In", 0.7648, 0.4998, 0.0033], ["La", 0.3769, 0.172, 0.704], ["La", 0.2239, 0.2552, 0.9459], ["O", 0.6576, 0.8827, 0.6298], ["La", 0.1278, 0.9555, 0.7837], ["O", 0.8851, 0.3875, 0.4411], ["O", 0.3599, 0.9119, 0.4492], ["O", 0.0298, 0.215, 0.9594], ["O", 0.9713, 0.7642, 0.7895], ["La", 0.2062, 0.0745, 0.5049], ["O", 0.1416, 0.1321, 0.5643], ["La", 0.3421, 0.9644, 0.6059], ["La", 0.5103, 0.1916, 0.9031], ["La", 0.888, 0.3452, 0.5127], ["O", 0.8501, 0.3586, 0.9822], ["O", 0.6137, 0.5955, 0.6796], ["O", 0.6264, 0.3718, 0.7662], ["O", 0.4769, 0.6031, 0.8871], ["O", 0.3864, 0.1265, 0.7665], ["O", 0.9523, 0.9873, 0.755], ["O", 0.815, 0.0754, 0.5466], ["La", 0.26, 0.4872, 0.7044], ["La", 0.5543, 0.6792, 0.7373], ["La", 0.8001, 0.8743, 0.7775], ["La", 0.7324, 0.9778, 0.8781], ["O", 0.0948, 0.309, 0.61], ["O", 0.1851, 0.8411, 0.6046], ["O", 0.6984, 0.7056, 0.7822], ["O", 0.9991, 0.1191, 0.659], ["La", 0.008, 0.6286, 0.7422], ["La", 0.9896, 0.0133, 0.955], ["O", 0.2456, 0.1335, 0.6377], ["La", 0.3027, 0.844, 0.7067], ["Al", 0.4605, 0.3603, 0.5909], ["O", 0.4164, 0.9796, 0.6686], ["O", 0.1707, 0.0127, 0.7051], ["O", 0.8635, 0.3114, 0.5773], ["La", 0.2162, 0.9614, 0.8884], ["La", 0.4834, 0.8045, 0.9102], ["La", 0.9715, 0.9356, 0.6909], ["La", 0.3179, 0.7112, 0.8209], ["O", 0.2717, 0.4699, 0.946], ["O", 0.2942, 0.4782, 0.5148], ["O", 0.413, 0.3753, 0.7223], ["O", 0.4237, 0.6842, 0.5022], ["O", 0.7153, 0.446, 0.526], ["O", 0.4572, 0.7955, 0.5904], ["O", 0.6803, 0.0173, 0.8079], ["La", 0.4932, 0.4993, 0.9396], ["La", 0.8332, 0.8989, 0.5236], ["La", 0.169, 0.4737, 0.5751], ["La", 0.0107, 0.6575, 0.4971], ["La", 0.792, 0.3748, 0.9133], ["La", 0.0491, 0.2837, 0.7582], ["O", 0.2445, 0.5456, 0.6366], ["O", 0.0137, 0.491, 0.8045], ["O", 0.2699, 0.2498, 0.4821], ["O", 0.0176, 0.8196, 0.5372], ["Al", 0.1408, 0.1326, 0.6754], ["O", 0.7965, 0.7033, 0.4903], ["O", 0.8009, 0.5329, 0.8628], ["Al", 0.6218, 0.3822, 0.4916], ["La", 0.6132, 0.3701, 0.6965], ["O", 0.5872, 0.5043, 0.4645], ["O", 0.9794, 0.3907, 0.8794], ["O", 0.6426, 0.8424, 0.5418], ["O", 0.056, 0.0714, 0.4664], ["O", 0.124, 0.8407, 0.8412], ["O", 0.7737, 0.1904, 0.8709], ["O", 0.0175, 0.483, 0.5173], ["O", 0.2027, 0.5905, 0.7662], ["O", 0.5232, 0.8754, 0.7355], ["La", 0.968, 0.4188, 0.655], ["O", 0.9651, 0.8051, 0.9566], ["La", 0.4498, 0.8799, 0.5144], ["O", 0.1051, 0.7709, 0.7026], ["O", 0.5029, 0.2489, 0.8349], ["O", 0.2981, 0.1872, 0.8919], ["O", 0.0301, 0.0419, 0.8929], ["O", 0.9285, 0.8267, 0.6365], ["La", 0.6254, 0.6376, 0.8398], ["O", 0.9245, 0.6086, 0.6798], ["O", 0.6734, 0.7758, 0.8915], ["O", 0.6076, 0.1511, 0.9729], ["Al", 0.2886, 0.6239, 0.5062], ["O", 0.2557, 0.9, 0.5318], ["O", 0.4873, 0.8003, 0.8355], ["O", 0.8785, 0.8999, 0.4536], ["O", 0.7099, 0.2656, 0.4789], ["O", 0.6025, 0.3651, 0.9104], ["O", 0.2854, 0.7696, 0.895], ["O", 0.0589, 0.447, 0.7163], ["O", 0.8879, 0.2509, 0.7967], ["La", 0.8334, 0.7041, 0.9149], ["O", 0.3214, 0.3105, 0.5825], ["O", 0.203, 0.0437, 0.9549], ["La", 0.6982, 0.2203, 0.8055], ["La", 0.9515, 0.1473, 0.5935], ["La", 0.604, 0.6217, 0.5267], ["Al", 0.2114, 0.2226, 0.5987], ["La", 0.1807, 0.6137, 0.9072], ["O", 0.1083, 0.1464, 0.8071], ["O", 0.4727, 0.5884, 0.7929], ["O", 0.3797, 0.6611, 0.6957], ["O", 0.4431, 0.0434, 0.5536], ["O", 0.5367, 0.6792, 0.9653], ["O", 0.4965, 0.3154, 0.5059], ["O", 0.3745, 0.4047, 0.4412], ["O", 0.3916, 0.8618, 0.9772], ["La", 0.7037, 0.4199, 0.5974], ["La", 0.477, 0.9627, 0.7974], ["O", 0.556, 0.0222, 0.4755], ["O", 0.5425, 0.9992, 0.8934], ["O", 0.5806, 0.2718, 0.5816], ["O", 0.6609, 0.6647, 0.5949], ["O", 0.7473, 0.549, 0.9466], ["La", 0.2976, 0.1954, 0.8231], ["La", 0.9732, 0.201, 0.8553], ["O", 0.0062, 0.5427, 0.6051], ["O", 0.7775, 0.3787, 0.6572], ["O", 0.2267, 0.5426, 0.8465], ["O", 0.7946, 0.9876, 0.9442], ["O", 0.1232, 0.6386, 0.9771], ["O", 0.9996, 0.645, 0.8694], ["Al", 0.1595, 0.8116, 0.5555], ["Al", 0.9458, 0.5102, 0.8503], ["La", 0.7739, 0.7167, 0.6558], ["O", 0.5009, 0.4959, 0.5705], ["O", 0.1781, 0.25, 0.7037], ["Al", 0.9924, 0.7726, 0.8398], ["O", 0.1969, 0.6688, 0.4674], ["Al", 0.6061, 0.8079, 0.5906], ["O", 0.218, 0.3621, 0.7888], ["La", 0.4564, 0.6057, 0.6326], ["La", 0.6015, 0.1397, 0.533], ["La", 0.0773, 0.6995, 0.6378], ["O", 0.8707, 0.8428, 0.8562], ["Al", 0.3623, 0.3659, 0.4923], ["O", 0.5768, 0.173, 0.6975], ["Al", 0.165, 0.4947, 0.8036], ["La", 0.45, 0.3986, 0.7883], ["O", 0.4156, 0.2856, 0.9628], ["O", 0.3029, 0.0039, 0.8326], ["La", 0.6105, 0.9798, 0.6859], ["O", 0.1921, 0.6668, 0.5444], ["O", 0.3001, 0.8496, 0.7712], ["O", 0.7779, 0.8582, 0.7074], ["O", 0.4939, 0.4043, 0.6395]]}, "definitions": "The barrier for holes is the channel's valence edge less the insulator's, and that for electrons is the insulator's conduction edge less the channel's. By our own rule, the glass's valence edge passes over one filled level for every 20 anions, which in oxides usually puts it 0.2 to 0.7 eV under the highest, and with nitrogen can put it further. Its conduction edge passes over up to as many empty levels that are spread over fewer than ten atoms.", "run_times": ["r²SCAN and HSE06 on the channel's crystal in our DFT code (8 atoms): 279 s on 16 vCPUs (AMD EPYC).", "melt, quench and vibrations of the glass with PET-MAD, 6 runs (100 atoms): 1,351 to 2,062 s each on 4 vCPUs (AMD EPYC).", "r²SCAN relaxation of the glass in our DFT code, 6 runs (100 atoms): 191 to 629 s each on 16 vCPUs (AMD EPYC, Intel Xeon).", "levels of the glass in our DFT code, once with HSE06 and twice with dielectric-dependent PBE0, 6 runs (100 atoms): 270 to 634 s each on 16 vCPUs (AMD EPYC, Intel Xeon).", "melt and quench of the insulator on the channel with PET-MAD, 10 runs (235 atoms): 1,203 to 5,766 s each on 16 vCPUs (AMD EPYC).", "r²SCAN relaxation of the stack in our DFT code, 10 runs (235 atoms): 320 to 634 s each on 16 vCPUs (AMD EPYC, Intel Xeon)."]}